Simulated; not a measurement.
{"formula": "Cu3Zn2Ga", "space_group": "Cmmm", "property": "plasma frequency and Fermi velocity", "method": {"name": "r²SCAN", "program": "The DFT code and BoltzTraP2 26.3.1", "known_error": "In our tests on 28 metals, its plasma frequencies missed the measured ones by 13% in the median and were mostly too high, most of all in the magnets Fe and FeSn, at 1.7 and 2.6 times the measured."}, "notes": ["BoltzTraP2 interpolated the bands from 3039 irreducible k-points. The sums over the Fermi surface are at 300 K, without spin–orbit coupling. The plasma frequency is Drude's, unscreened. All electrons are taken to have one mean free path λ, which isn't calculated. Correlations that make electrons heavier are left out."], "structure": {"cell": {"a": 4.093, "b": 12.291, "c": 3.015}, "sites": [["Cu", "2a", 0, 0, 0], ["Cu", "4i", 0, 0.3339, 0], ["Zn", "4j", 0, 0.1686, 0.5], ["Ga", "2c", 0.5, 0, 0.5]], "relaxed_in": "r²SCAN", "starting_structure": "a calculated one from the Alexandria database"}, "values": {"plasma_frequency_eV": 8.37, "rms_fermi_velocity_1e5_m_per_s": 12.8, "resistivity_times_mean_free_path_1e-16_ohm_m2": 9.37, "lowest_plasma_frequency_eV": 8.03, "highest_plasma_frequency_eV": 8.75, "resistivity_times_mean_free_path_along_best_axis_1e-16_ohm_m2": 8.66, "resistivity_times_mean_free_path_along_worst_axis_1e-16_ohm_m2": 10.1}, "ground_state": {"method": "r²SCAN", "program": "dft", "energy_above_hull_meV_per_atom": 28, "magnetic_order": "none"}, "notes_on_the_results": {"notes": ["The plasma frequency is 8.75 eV along a, 8.30 along c and 8.03 along b, with a root mean square of 8.37. On their own k-mesh, these sums have 0.21 states per eV and atom at the Fermi level.", "The resistivity times λ is 8.66 × 10⁻¹⁶ Ω m² along a, 9.47 along c and 10.1 along b, with a harmonic mean of 9.37."]}, "run_times": {"this_property": ["r²SCAN single point with band energies, 4 runs (6 atoms, 560 k-points): from 14 s (bands at 170 k-points) to 21 s (bands at 320 k-points) on 4 vCPUs (AMD EPYC), summing to 70 s.", "r²SCAN single point with band energies, 4 runs (6 atoms, 560 k-points): from 5 s (bands at 432 k-points) to 14 s (bands at 1,519 k-points) on 16 vCPUs (AMD EPYC), summing to 44 s.", "BoltzTraP2, band interpolation and Boltzmann transport, 4 runs (6 atoms): from 12 s (4 bands, 170 irreducible k-points) to 57 s (5 bands, 3,039 irreducible k-points) on 4 vCPUs (Intel Xeon), summing to 1.7 min.", "Together these used 23 vCPU-minutes."]}}